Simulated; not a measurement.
{"formula": "HfRh6Ge4", "space_group": "P-6m2", "property": "Bader charges", "method": {"name": "r²SCAN, with Bader's analysis of the density", "program": "our DFT code", "known_error": "In our tests on over 100 crystals, our DFT code's and VASP's mean charges of an element differed by 0.01 e in the median, and by about 0.3 e at most, in perchlorates, where our DFT code's match a calculation with all the electrons."}, "notes": ["Sites are numbered by element in the order of the structure's list, and are given only where an element's atoms differ by 0.05 e or more.", "A Bader charge is not an oxidation state: in a salt it's usually smaller, and in an alloy it also counts how the atoms share the space.", "Our own script averages the atoms' charges, and gives any maximum of the density on a bond between two like atoms of a non-metal or metalloid to those atoms.", "Electrons between the atoms, as in an electride, count as an atom's unless the density has a maximum there.", "The values leave out spin–orbit coupling."], "structure": {"cell": {"a": 7.177, "c": 3.697}, "sites": [["Hf", "1a", 0, 0, 0], ["Rh", "3j", 0.5334, 0.4666, 0], ["Rh", "3k", 0.1929, 0.8071, 0.5], ["Ge", "1c", "1/3", "2/3", 0], ["Ge", "3k", 0.8051, 0.1949, 0.5]], "relaxed_in": "r²SCAN", "starting_structure": "a calculated one, made by putting other elements into a structure from the Materials Project or the Crystallography Open Database and relaxing it with the learned potential PET-OMat"}, "values": {"mean_charges_e": {"Hf": 1.85, "Rh": -0.51, "Ge": 0.3}, "charges_of_unlike_sites_e": {"Rh1": -0.37, "Rh2": -0.65, "Ge1": 0.41, "Ge2": 0.27}, "mean_basin_volumes_Å3": {"Hf": 14.7, "Rh": 16.5, "Ge": 12.9}}, "ground_state": {"method": "r²SCAN", "program": "our DFT code", "energy_above_hull_meV_per_atom": 60, "magnetic_order": "none"}, "run_times": {"this_property": ["Our DFT code, r²SCAN single point with Bader charges (11 atoms, 637 k-points): 55 s on 4 vCPUs (AMD EPYC)."]}}